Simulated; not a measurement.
{"formula": "TiSe3", "space_group": "P2_1/m", "property": "electric field gradients and quadrupole couplings", "method": {"name": "r²SCAN+rVV10", "program": "dft", "known_error": "In our tests on 74 crystals, 83 quadrupole couplings of various elements lay typically 10% from the measured ones, and within 25% four times in five, though small ones can be far off."}, "notes": ["The gradients are for atoms at rest. Vzz is the tensor's principal value of largest size. A coupling is the size of eQVzz/h, for the isotope's tabulated quadrupole moment Q (Stone, IAEA, INDC(NDS)-0833, 2021). A site's number counts its element's sites in the structure's order."], "caution": "The crystal's structure or ground state is in some doubt; see the notes after the results.", "structure": {"cell": {"a": 5.328, "b": 3.551, "c": 9.279, "beta": 97.82}, "sites": [["Ti", "2e", 0.2144, 0.25, 0.3443], ["Se", "2e", 0.0465, 0.25, 0.8203], ["Se", "2e", 0.6132, 0.25, 0.8277], ["Se", "2e", 0.7371, 0.25, 0.4504]], "relaxed_in": "r²SCAN+rVV10", "starting_structure": "a calculated one from the Alexandria database"}, "values": {"sites": {"Ti": {"Vzz_1e21_V_per_m2": 0.51, "asymmetry": 0.54, "Vzz_axis": "towards a neighbouring Se", "isotope": "49Ti", "quadrupole_coupling_size_MHz": 3.04, "highest_NQR_line_MHz": 0.63}, "Se1": {"Vzz_1e21_V_per_m2": 44.7, "asymmetry": 0.1}, "Se2": {"Vzz_1e21_V_per_m2": 45.2, "asymmetry": 0.09}, "Se3": {"Vzz_1e21_V_per_m2": 4.71, "asymmetry": 0.51}}}, "ground_state": {"method": "r²SCAN+rVV10", "program": "dft", "energy_above_hull_meV_per_atom": 11, "magnetic_order": "none"}, "notes_on_the_results": {"notes": ["The remaining notes are on the crystal's structure and ground state.", "In r²SCAN+rVV10, a gap as narrow as this crystal's is often half the real one, or less."]}, "run_times": {"this_property": ["r²SCAN+rVV10 single point with electric field gradients (8 atoms, 224 k-points): 14 s on 4 vCPUs (AMD EPYC)."]}}